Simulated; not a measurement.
{"step": "C2H2* → 2 CH*", "face": "CoSi₂(111)", "about": "Part of a network of reactions for the thermal atomic layer deposition of CoSi2 on itself. The slab was cut from the crystal at rev-vdW-DF2's lattice (a = 5.349 Å), and is 10.7 Å thick, with its lowest 50% of atoms held and Si outermost. In rev-vdW-DF2 it had the lowest surface energy of 18 endings of 9 low-index faces that aren't polar, each in its smallest cell, at chemical potentials midway between those of the film's equilibria with its two neighbouring solids. In rev-vdW-DF2's tests of this slab with Cl, CO and an adatom, a finer k-mesh than the energies' moved an energy of adsorption by up to 0.02 eV (1.6%), a wider cell (where the site was the same) by 0.01 eV (1.2%), and more held layers by 0.09 eV (7.5%), where the percentages are of those energies' mean size.", "method": "Plane-wave PAW DFT in our DFT code. rev-vdW-DF2 made the structures and vibrations, from starts that learned potentials proposed, and r²SCAN+rVV10, optB88-vdW and RPBE are single points on those structures. optB88-vdW is close kin to rev-vdW-DF2, so their agreement shows little, and RPBE has no dispersion, so it binds large fragments too weakly. A star marks what is adsorbed. Each fragment is alone in its cell on a clean face, where a film that grows is crowded and rough. Energies are electronic, with no zero-point energy unless they say so. The slab is Co36Si72, with its lowest 54 atoms held, in a cell of 1.12 nm² by 25 Å, with a dipole correction. Its k-mesh is 2×2 shifted for structures and 3×3 shifted for energies, which are extrapolated from a Gaussian smearing of 0.2 eV. Each energy had a search for lower electronic states. rev-vdW-DF2's also tested for a magnet, and the other methods have spin only where it found one. Wavenumbers are with the slab held still, so by the reduced mass the stretch of a bond to one of its atoms is too low, by up to about half where that atom is much the lighter. Reactants and products are each at their lowest found, and apart, from runs that aren't among those timed here. Free molecules and solids were relaxed in rev-vdW-DF2 too, in cells and meshes of their own, and each method has one cutoff for them and the slab. Atoms count as bonded within 1.22 times the sum of their covalent radii plus 0.1 Å, and hollows of different stacking aren't told apart.", "search": "The learned potential PET-MAD began 18 scans and 40 guesses with the bonds half made, and refined the lowest, which it also tried at 24 other places. Another learned potential climbed from 32 copies of the lowest tops. DFT tried 3 of the lowest paths, and a lower one may exist. Moves between sites and conformers are taken to be faster than the step. One calculator jumped between all these structures, which is the likely cause of any warning on its trajectory's energy.", "known_errors": ["Against 15 barriers of small molecules on Ru, Rh, Ir and NiAl, derived from measurements (three are those of functionals that match molecular beams, one of them RPBE), the mean absolute error was 0.41 eV (46% of the mean size) in rev-vdW-DF2, 0.50 (55%) in r²SCAN+rVV10, 0.35 (39%) in optB88-vdW and 0.16 (18%) in RPBE. On average rev-vdW-DF2 put the 7 from the gas 0.56 eV (77%) too low, the 5 splittings on the surface 0.29 eV (31%) too low and the 3 recombinations 0.28 eV (22%) too high. In rev-vdW-DF2, 29 differences between them of over 0.2 eV (0.87 on average) were 58% off, and 86% had the right sign. So rev-vdW-DF2 missed our pass mark (0.2 eV and 25%, with differences under 50% off and 85% right in sign). RPBE met it. Trends between faces are barely tested. No measured case had a halogen, a precursor or a large ligand, or was on Mo or a silicide.", "A random 162 steps were searched again on PET-MAD alone, about three times as hard and from another seed. In rev-vdW-DF2 its top was over 0.1 eV lower (about 14% of a typical barrier) in 24, and that much higher in 11. Only 10 of the lower ones were converged saddles that lead to the products, and those were at most 0.5 eV lower.", "As a test of the program alone, VASP made r²SCAN+rVV10 single points on the same structures for 1099 steps of smaller fragments without spin. Its barriers differed from our DFT code's by a mean 0.004 eV (0.6% of their mean size), and by at most 0.03."], "outcome": "The top is a saddle that was converged on DFT's forces, with a negative curvature along its mode. DFT relaxations from its two sides gave the structures before and after it. Those could stop at 0.05 eV/Å, so either may be a shelf and no true minimum.", "top_above_the_reactants_eV": {"rev-vdW-DF2": 2.08, "r²SCAN+rVV10": 2.41, "optB88-vdW": 2.03, "RPBE": 1.97, "range": "0.44 eV, 21% of their mean size (0.38 eV without RPBE)"}, "top_above_the_free_molecule_eV": {"rev-vdW-DF2": -0.41, "r²SCAN+rVV10": -0.42, "optB88-vdW": -0.37, "RPBE": 0.13, "range": "0.55 eV, 165% of their mean size (0.05 eV without RPBE)", "signs": "differ, but only by RPBE's"}, "reaction_energy_eV": {"rev-vdW-DF2": 1.77, "r²SCAN+rVV10": 1.72, "optB88-vdW": 1.86, "RPBE": 1.93, "range": "0.21 eV, 12% of their mean size (0.14 eV without RPBE)", "signs": "agree"}, "rates": {"about": "By transition-state theory, at kT/h over the highest in free energy of the top and the two sides, with no tunnelling, diffusion or count of equivalent paths. Where two fragments meet, a constant is per site, and is to be multiplied by both coverages. The adsorbate's atoms vibrate harmonically on a rigid slab, with imaginary modes and those under 50 cm⁻¹ raised to that, which understates the entropy of what is loosely bound.", "°C": [200, 300, 400], "forward": {"rev-vdW-DF2_zero_point_change_to_the_top_eV": -0.12, "rev-vdW-DF2_prefactor_over_the_top_at_300_°C_per_s": "1.1e+13", "log10_rate_constant_per_s": {"rev-vdW-DF2": [-8.0, -4.2, -1.6], "r²SCAN+rVV10": [-11.5, -7.1, -4.1], "optB88-vdW": [-7.4, -3.8, -1.2], "RPBE": [-7.1, -3.5, -1.0], "range": [4.4, 3.6, 3.1], "range_without_RPBE": [4.1, 3.3, 2.9]}}, "backward": {"rev-vdW-DF2_zero_point_change_to_the_top_eV": -0.07, "rev-vdW-DF2_prefactor_over_the_top_at_300_°C_per_s": "1.1e+13", "log10_rate_constant_per_s": {"rev-vdW-DF2": [10.4, 11.0, 11.3], "r²SCAN+rVV10": [6.4, 7.6, 8.5], "optB88-vdW": [12.0, 12.3, 12.4], "RPBE": [13.0, 13.1, 13.1], "range": [6.6, 5.5, 4.6], "range_without_RPBE": [5.6, 4.7, 3.9]}}, "from_the_gas": {"about": "Of an ideal gas that is trapped at every collision, and then either leaves or takes this step, on 15 sites a nm².", "collisions_per_site_and_s_at_10_Pa": [16000.0, 14000.0, 13000.0], "log10_chance_per_collision": {"rev-vdW-DF2": [-0.1, -0.5, -0.9], "r²SCAN+rVV10": [-0.1, -0.4, -0.8], "optB88-vdW": [-0.3, -0.8, -1.2], "RPBE": [-5.6, -5.3, -5.0], "range": [5.5, 4.9, 4.2], "range_without_RPBE": [0.2, 0.4, 0.4]}}}, "in_rev-vdW-DF2": {"apart": {"C2H2*": "C to 1 Co and 1 Si (×2)", "CH*": "C to 2 Co and 2 Si"}, "along_the_path": {"before": {"eV_against_the_top_on_the_structures_mesh": -1.42, "parting_C1–C3_Å": 1.42, "bonded": "C to 1 Co and 1 Si (×2)"}, "top": {"eV_against_the_top_on_the_structures_mesh": 0.0, "parting_C1–C3_Å": 2.7, "bonded": "C to 1 Co and 2 Si (×2)"}, "after": {"eV_against_the_top_on_the_structures_mesh": -0.08, "parting_C1–C3_Å": 3.1, "bonded": "C to 1 Co and 2 Si (×2)"}}, "at_the_top": {"bonds_to_the_slab_Å": {"C1–Si(s)": [1.91, 2.02], "C1–Co(s)": [1.94], "C3–Si(s)": [1.91, 2.03], "C3–Co(s)": [1.93]}, "own_bonds_Å": {"C1–H2": 1.1, "C3–H4": 1.1}, "bader_charge_e": -2.49, "bader_charges_e": {"C1": -1.31, "H2": 0.06, "C3": -1.3, "H4": 0.07}, "work_function_eV": {"clean": 5.15, "with_it": 4.81}, "d_band_centre_of_the_bonded_atoms_when_clean_eV": -1.26, "largest_move_of_a_slab_atom_Å": 0.46, "wavenumbers_cm-1": "210 274 435 460 566 576 643 705 850 870 3013 3015", "structure_Å": "C1 0.00 0.00 1.08; H2 -0.05 0.43 2.09; C3 -1.34 -2.34 1.08; H4 -1.73 -2.50 2.10; Co(s) -0.19 0.75 -0.69; Si(s) -1.83 -0.50 0.40; Si(s) 1.64 -0.48 0.22; Co(s) -2.10 -2.54 -0.68; Si(s) -0.11 -3.52 0.22"}}, "notes": ["No barrier was sought between the gas and its adsorbed state."], "doubts": ["Some of these results are doubtful; see the notes after them."], "notes_on_the_results": {"doubts": ["On a rigid slab the saddle has no imaginary mode, so its lowest one is left out of the rates."]}, "run_times": ["a search for a fragment's poses with the learned potential PET-MAD (112 atoms): 271 s on 16 vCPUs (AMD EPYC).", "a search for a step's saddles with the learned potential PET-MAD (112 atoms): 1,299 s on 16 vCPUs (AMD EPYC).", "rev-vdW-DF2 search for a saddle and its ends in our DFT code, with the learned potential PET-MAD choosing the steps, 2 runs (112 atoms): 702 to 922 s each on 16 vCPUs (AMD EPYC).", "rev-vdW-DF2 relaxation of a slab in our DFT code (108 atoms): 32 s on 16 vCPUs (AMD EPYC).", "rev-vdW-DF2 single point on a slab in our DFT code, with a search for lower electronic states, 3 runs (108 to 112 atoms): 21 to 377 s each on 16 vCPUs (AMD EPYC).", "r²SCAN+rVV10 single point on a slab in our DFT code, with a search for lower electronic states, 2 runs (108 to 112 atoms): 135 to 198 s each on 16 vCPUs (AMD EPYC).", "optB88-vdW single point on a slab in our DFT code, with a search for lower electronic states, 2 runs (108 to 112 atoms): 38 to 74 s each on 16 vCPUs (AMD EPYC).", "RPBE single point on a slab in our DFT code, with a search for lower electronic states, 2 runs (108 to 112 atoms): 31 to 52 s each on 16 vCPUs (AMD EPYC).", "searches for saddles and their ends with a learned potential, and not DFT (112 atoms): 19 s on one shared H100.", "rev-vdW-DF2 force constants of an adsorbate by finite differences in our DFT code (112 atoms): 467 s on 16 vCPUs (AMD EPYC)."]}